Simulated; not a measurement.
{"formula": "ZnInAlO4", "space_group": "Cmcm", "property": "point defect", "of": {"defect": "Mg on In's site"}, "method": {"name": "HSE06 supercell at one k-point, with the atoms held where r²SCAN left them after a search in PBEsol, and corrected for its size", "program": "VASP 6.6.1, with our DFT code for the band gap and the permittivities, and pydefect 0.10.1 for the correction", "known_error": "Only two deep acceptors' levels were checked, which were 0.06 and 0.13 eV deeper than measured; it binds localised holes less deeply than our study in r²SCAN, by up to 2 eV in the widest gaps."}, "notes": ["Charges from +1 to −1 were calculated, in a supercell of 84 atoms whose images lie 9.7 Å apart. There, at one mean-value k-point, away from Γ, VASP relaxed eight defect structures with PBEsol, and then, with r²SCAN, the best at each charge that the defect held. A relaxation stops, often at its first step in the second functional, once it is predicted to gain under 4 meV more in the first or 8 meV in the second, and that gain is counted. One that runs out of steps may have up to 50 meV left. The size correction (after Kumagai and Oba) uses a static permittivity of 8.0 to 18.5 by axis.", "Only the nearest neighbours are listed, so longer bonds may be left out.", "The remaining notes are on the crystal's structure and ground state.", "The gap of an oxide of Zn, Cd, In or tetravalent Sn in r²SCAN is often half the real one."], "caution": "Some of these results are doubtful; see the notes after them.", "structure": {"cell": {"a": 5.771, "b": 8.797, "c": 6.348}, "sites": [["Zn", "4c", 0, 0.3353, 0.25], ["In", "4a", 0, 0, 0], ["Al", "4c", 0, 0.6494, 0.25], ["O", "8f", 0, 0.2409, 0.5213], ["O", "8g", 0.2355, 0.5143, 0.25]], "relaxed_in": "r²SCAN", "starting_structure": "a calculated one from the Alexandria database"}, "values": {"host_band_gap_eV": 3.33, "stable_charges": [0, -1], "further_charges_may_be_stable": true, "transition_levels": [{"charges": "0/-1", "above_valence_band_eV": 0.68, "below_conduction_band_eV": 2.65}]}, "ground_state": {"method": "r²SCAN", "program": "our DFT code", "energy_above_hull_meV_per_atom": 92, "magnetic_order": "none"}, "notes_on_the_results": {"notes": ["VASP then ran HSE06 on three of the defect's structures and on the perfect cell, with the atoms held. Those are the states that were stable in r²SCAN or might become so, and the hybrid hasn't tested any other charge. The valence-band top is the perfect cell's highest level, moved by r²SCAN's step from its k-point to the true top, and the gap of 3.3 eV is HSE06's by our DFT code.", "As the Fermi level rises through the gap, the defect's charge goes from 0 to −1. (0/−1) lies 0.68 eV above the valence-band top and 2.65 eV below the conduction-band bottom. No positive state was found to be stable in the gap (but no starting structure put a second hole into the first one's distortion).", "Counting from the valence-band top, the study from r²SCAN's energies, in the same gap, has (0/−1) at 1.19 eV. That study's energy at a charge of 0 isn't plain r²SCAN's, whose self-interaction tends to spread a carrier. The trapped hole's energy is taken from its orbital, as calculated in the same structure without that carrier.", "At a charge of −1, it has 6 O at 2.06 to 2.17 Å, where In had 6 O at 2.12 to 2.21 Å. At a charge of 0, with one unpaired electron and 67% of the atoms' spin on one O, it has 6 O at 2.01 to 2.23 Å, where In had 6 O at 2.12 to 2.21 Å.", "With self-interaction taken out, the study in r²SCAN traps a hole 1.19 eV from the valence-band top, at a charge of 0. Methods can differ by half an eV or more on such a carrier, even on one structure.", "HSE06 often makes so wide a gap too narrow, by a few tenths of an eV or, in the widest, by over 2 eV, so levels may lie further from one edge or both than is given, and one just inside the true gap may be missed."]}, "run_times": {"this_property": ["Our DFT code, r²SCAN single point (14 atoms, 60 k-points): 17 s on 4 vCPUs (Intel Xeon).", "Our DFT code, HSE06 single point (14 atoms, 64 k-points): 25 s on 16 vCPUs (AMD EPYC).", "Our DFT code, r²SCAN single point with band energies (14 atoms, 180 k-points, bands at 4 k-points): 10 s on 4 vCPUs (Intel Xeon 6975P-C).", "Our DFT code, r²SCAN DFPT Γ-point phonons, permittivity and Born charges with their ground state (14 atoms, 90 k-points, further k-points of its own for the field's response): 3.3 min on 4 vCPUs (Intel Xeon Platinum 8375C).", "pydefect, finite-size charge corrections, 17 runs: 2 to 4 s each on 4 vCPUs (AMD EPYC), summing to 42 s.", "Its runs, timed or not, include those on the perfect crystal, and the semilocal search for the defect's structures."]}}